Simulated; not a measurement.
{"formula": "K5PdAuO2", "space_group": "P4/mmm", "property": "relaxed structure and formation energy", "method": {"name": "r²SCAN+rVV10", "program": "our DFT code"}, "notes": ["A learned potential took the relaxation's first steps, and DFT finished it. No distortion of lower symmetry was looked for, except any that an order of spins or orbitals brings, so the crystal may be unstable against one.", "The values with spin–orbit coupling rest on a further run, with no atom moved. All the others leave it out. In our tests on six compounds, our DFT code and VASP differed by 0.01 eV per atom on average in the coupling's effect on the formation energy.", "The hull is built from a list of measured and predicted phases of these elements, in the same method. Most of those were relaxed by a learned potential and then loosely by DFT, which in a few left the potential's cell as it was.", "In our tests the cohesive energies of 22 transition metals missed by 0.4 eV per atom on average, and a compound carries its elements' errors in proportion.", "A label such as K1 counts that element's sites, in the structure's order.", "The formation energy is relative to bcc K, fcc Pd (ferromagnetic in r²SCAN+rVV10, unlike the real metal; the moments lower that metal by about 10 meV per Pd atom), fcc Au and O₂ molecules.", "Our list of phases has no other structure of this formula, so none was compared.", "Its two gaps alone don't show whether spin–orbit coupling has inverted the bands."], "caution": "Some of these results are doubtful; see the notes after them.", "structure": {"cell": {"a": 5.229, "c": 9.108}, "sites": [["K", "1a", 0, 0, 0], ["K", "4i", 0, 0.5, 0.2873], ["Pd", "1b", 0, 0, 0.5], ["Au", "1c", 0.5, 0.5, 0], ["O", "2g", 0, 0, 0.275]], "relaxed_in": "r²SCAN+rVV10", "before_relaxation": {"source": "a calculated one from the Alexandria database", "space_group": "P4/mmm", "cell": {"a": 5.371, "c": 9.274}, "sites": [["K", "1a", 0, 0, 0], ["K", "4i", 0, 0.5, 0.2878], ["Pd", "1b", 0, 0, 0.5], ["Au", "1c", 0.5, 0.5, 0], ["O", "2g", 0, 0, 0.2765]]}}, "values": {"formation_energy_eV_per_atom": -0.803, "energy_above_hull_meV_per_atom": 95, "cohesive_energy_eV_per_atom": 2.87, "band_gap_eV": 0.19, "gap_is_direct": false, "least_direct_gap_eV": 0.26, "density_g_per_cm3": 3.54, "volume_Å3_per_atom": 27.67, "magnetic_order": "none", "formation_energy_with_spin_orbit_eV_per_atom": -0.788, "band_gap_with_spin_orbit_eV": 0.11, "least_direct_gap_with_spin_orbit_eV": 0.18, "dimensions_of_bonding": 3, "is_polar": false, "nearest_neighbours_Å": {"Pd–O": 2.05, "K–O": 2.5, "K–Au": 3.7}, "neighbours": {"K1": "2 O at 2.50 Å (180° apart), 4 Au at 3.70 Å and 8 K at 3.70 Å", "K2": "2 O at 2.62 Å (175° apart), 2 Pd at 3.25 Å, 6 K at 3.70 Å and 2 Au at 3.70 Å", "Pd": "2 O at 2.05 Å (180° apart)", "Au": "12 K at 3.70 Å [cuboctahedron]", "O": "1 Pd at 2.05 Å and 5 K (1 at 2.50 and 4 at 2.62 Å) [OPdK₅ octahedron]"}, "lowest_mixture_of_other_formulas": [{"formula": "K2O", "space_group": "Fm-3m", "share_of_atoms": 0.667, "formation_energy_eV_per_atom": -1.214, "structure_is_from": "the Materials Project"}, {"formula": "KPdAu", "space_group": "Imma", "share_of_atoms": 0.333, "formation_energy_eV_per_atom": -0.267, "structure_is_from": "OQMD"}], "energy_above_that_mixture_meV_per_atom": 95}, "notes_on_the_results": {"notes": ["With a gap as narrow as this crystal's, r²SCAN+rVV10 can put the wrong valley lowest, as it does in Ge.", "No moments survive from a start with parallel spins.", "The band gap is indirect, from R to X. The least direct gap lies at X.", "In r²SCAN+rVV10, a gap as narrow as this crystal's is often half the real one, or less."], "on_the_method": {"known_error": "On compounds with a large volume per atom in our tests, it missed measured formation enthalpies by 0.06 eV per atom and volumes by 1.7% on average. Its competing phases and elements may have used any of our builds. Put on one zero, their energies agreed within 0.13 meV per atom in nine of ten, but about one magnetic run in fifty ended in another state."}}, "run_times": {"relaxation_and_ground_state": ["The learned potential PET-MAD, first guess at the structure, which DFT may not use (9 atoms): 12 s on 4 vCPUs (AMD EPYC).", "Our DFT code, r²SCAN+rVV10 single point, 6 runs (9 atoms): from 7 s (75 k-points, light settings) to 20 s (75 k-points) on 4 vCPUs (Intel Xeon), summing to 75 s.", "Our DFT code, r²SCAN+rVV10 relaxation (9 atoms, 72 k-points, 4 steps): 18 s on 4 vCPUs (Intel Xeon).", "Our DFT code, r²SCAN+rVV10 single point with band energies (9 atoms, 100 k-points, bands at 72 k-points): 16 s on 16 vCPUs (Intel Xeon).", "Our DFT code, r²SCAN+rVV10 single point with band energies (9 atoms, 100 k-points, bands at 33 k-points): 12 s on 4 vCPUs (Intel Xeon).", "Our DFT code, r²SCAN+rVV10+SOC single point with band energies, 2 runs (9 atoms, 75 k-points): 14 s (bands at 11 k-points) and 16 s (with a search for the band edges over many further k-points) on 16 vCPUs (Intel Xeon).", "Together these used 20 vCPU-minutes."]}}